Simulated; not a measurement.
{"material": "Mo₀.₇₅W₀.₂₅S₂ on WTeSe", "family": "stacked monolayers of transition-metal dichalcogenides", "design": {"first": "WTeSe", "second": "Mo0.75W0.25S2"}, "what": "The band offsets of one monolayer on another. The barrier for an electron is the second sheet's conduction edge less the first's, and for a hole the first's valence edge less the second's. Where a sheet's two faces are of different elements, the one named last faces the other sheet. A polar sheet's free structure may be given either way up. No sheet's stability was tested. Structures are Cartesian, in Å.", "method": "Each free sheet is relaxed in r²SCAN+rVV10 within its structure type, after a rough relaxation in PBEsol. Its band edges against the vacuum are HSE06's, with r²SCAN's shift by spin–orbit coupling. A slightly strained common cell, relaxed in r²SCAN+rVV10, adds the dipole that joining makes. It stands for a twisted or incommensurate stack, on which the spacing and binding depend. The sheets' mixing of states and screening of each other are left out, as are excitons, and an alloy is one ordered cell. All is in VASP, without spin polarisation.", "check_against_measurements": {"summary": "Five measured barriers for electrons, all between dichalcogenides of Mo, W or Pt, were missed by 0.07 eV on average, and the difference between two that share a sheet by 0.13 eV, against 0.29 for predicting no change. Three are differences of excitons' energies that neglect their binding, so are probably too small (Baranowski 2017, Catanzaro 2023, Zhao 2024), one is converted from a valence offset (Li 2021, with Goryca 2019's gaps), and the only one from tunnelling spectra was missed by 0.26 eV (Zhang 2025). No polar sheet, no sheet of Zr, Hf or Pd, and no gap or binding energy was checked.", "properties": {"barrier for electrons": {"bar": "missed, with only five measured junctions and four independent changes, where it asks for six of each (their error in a change was 0.13 eV, against 0.29 for predicting none)", "least_change_taken_as_resolved": "0.3 eV"}}, "failed": {"barrier for holes": "an error in a change of 1.12 eV, against a bar of 0.35 and 1.07 for predicting no change, mostly through three doubtful measurements among nine"}}, "caution": "Some of these results are doubtful; see the notes after them.", "first": {"name": "WTeSe", "formula": "WTeSe", "structure_type": "trigonal prisms, like MoS₂", "edges_against_the_facing_vacuum_eV": {"r2SCAN": {"valence": -5.487, "conduction": -4.011}, "HSE06": {"valence": -5.675, "conduction": -3.876}, "HSE06_with_spin_orbit_shift": {"valence": -5.42, "conduction": -3.926}}, "edges_in_this_cell's_zone": ["K", "K"], "gap_eV": 1.493, "least_direct_gap_eV": 1.493, "vacuum_rise_from_far_to_facing_side_eV": 0.772, "before_relaxing": {"symbols": ["Se", "W", "Te"], "cell": [[3.3667, 0.0, 0.0], [-1.68335, 2.915648, 0.0], [0.0, 0.0, 17.626594]], "positions": [[-0.0, 1.943765, 7.0], [0.0, 0.0, 8.681272], [-0.0, 1.943765, 10.626594]]}, "relaxed": {"symbols": ["Se", "W", "Te"], "cell": [[3.420132, 0.0, 0.0], [-1.710066, 2.961921, 0.0], [0.0, 0.0, 17.471381]], "positions": [[-0.0, 1.974614, 7.0], [-0.0, 0.0, 8.614194], [-0.0, 1.974614, 10.471381]]}}, "second": {"name": "Mo0.75W0.25S2", "formula": "Mo3WS8", "structure_type": "trigonal prisms, with the metals ordered in a 2×2 cell", "edges_against_the_facing_vacuum_eV": {"r2SCAN": {"valence": -6.063, "conduction": -4.268}, "HSE06": {"valence": -6.303, "conduction": -4.122}, "HSE06_with_spin_orbit_shift": {"valence": -6.196, "conduction": -4.132}}, "edges_in_this_cell's_zone": ["K", "K"], "gap_eV": 2.064, "least_direct_gap_eV": 2.064, "vacuum_rise_from_far_to_facing_side_eV": 0.0, "before_relaxing": {"symbols": ["S", "Mo", "S", "S", "Mo", "S", "S", "Mo", "S", "S", "W", "S"], "cell": [[6.3142, 0.0, 0.0], [-3.1571, 5.468258, 0.0], [0.0, 0.0, 17.153204]], "positions": [[-0.0, 1.822753, 7.0], [0.0, 0.0, 8.576602], [-0.0, 1.822753, 10.153204], [-1.57855, 4.556881, 7.0], [-1.57855, 2.734129, 8.576602], [-1.57855, 4.556881, 10.153204], [3.1571, 1.822753, 7.0], [3.1571, 0.0, 8.576602], [3.1571, 1.822753, 10.153204], [1.57855, 4.556881, 7.0], [1.57855, 2.734129, 8.576602], [1.57855, 4.556881, 10.153204]]}, "relaxed": {"symbols": ["S", "Mo", "S", "S", "Mo", "S", "S", "Mo", "S", "S", "W", "S"], "cell": [[6.349669, 0.0, 0.0], [-3.174834, 5.498974, 0.0], [0.0, 0.0, 17.115936]], "positions": [[0.002438, 1.834399, 7.001207], [-3.170105, 5.496244, 8.557968], [0.002438, 1.834399, 10.114729], [-1.587417, 4.582479, 7.0], [-1.587417, 2.754948, 8.557968], [-1.587417, 4.582479, 10.115936], [3.172396, 1.834399, 7.001207], [-0.00473, 5.496244, 8.557968], [3.172396, 1.834399, 10.114729], [1.587417, 4.579663, 7.001207], [1.587417, 2.749487, 8.557968], [1.587417, 4.579663, 10.114729]]}}, "alignment": "type II, with electrons in Mo₀.₇₅W₀.₂₅S₂ and holes in WTeSe, 1.31 eV apart", "barriers_from_first_into_second_eV": {"electron": -0.181, "hole": 0.752}, "stack": {"principal_strains": [[0.015, 0.015], [-0.0144, -0.0144]], "spacing_A": 3.469, "rigid_binding_meV_per_A2": 17.7, "rise_of_second_sheet_by_the_dipole_eV": 0.024, "before_relaxing": {"symbols": ["Se", "W", "Te", "Se", "W", "Te", "Se", "W", "Te", "Se", "W", "Te", "Se", "W", "Te", "Se", "W", "Te", "Se", "W", "Te", "Se", "W", "Te", "Se", "W", "Te", "Se", "W", "Te", "Se", "W", "Te", "Se", "W", "Te", "Se", "W", "Te", "S", "Mo", "S", "S", "Mo", "S", "S", "Mo", "S", "S", "W", "S", "S", "Mo", "S", "S", "Mo", "S", "S", "Mo", "S", "S", "W", "S", "S", "Mo", "S", "S", "Mo", "S", "S", "Mo", "S", "S", "W", "S", "S", "Mo", "S", "S", "Mo", "S", "S", "Mo", "S", "S", "W", "S"], "cell": [[12.51675, 0.0, 0.0], [-6.258375, 10.839825, 0.0], [0.0, 0.0, 23.926317]], "positions": [[-1.925653, 7.782438, 10.471381], [-3.851307, 8.338327, 8.857187], [-1.925653, 7.782438, 7.0], [1.444241, 8.616271, 10.471381], [-0.481413, 9.172159, 8.857187], [1.444241, 8.616271, 7.0], [4.814135, 9.450103, 10.471381], [2.888481, 10.005992, 8.857187], [4.814135, 9.450103, 7.0], [0.481414, 5.28094, 10.471381], [-1.44424, 5.836829, 8.857187], [0.481414, 5.28094, 7.0], [3.851308, 6.114773, 10.471381], [1.925654, 6.670661, 8.857187], [3.851308, 6.114773, 7.0], [7.221202, 6.948605, 10.471381], [5.295548, 7.504494, 8.857187], [7.221202, 6.948605, 7.0], [2.888481, 2.779442, 10.471381], [0.962827, 3.335331, 8.857187], [2.888481, 2.779442, 7.0], [6.258375, 3.613275, 10.471381], [4.332721, 4.169163, 8.857187], [6.258375, 3.613275, 7.0], [9.628269, 4.447108, 10.471381], [7.702616, 5.002996, 8.857187], [9.628269, 4.447108, 7.0], [-4.332721, 10.283936, 10.471381], [0.0, 0.0, 8.857187], [-4.332721, 10.283936, 7.0], [5.295548, 0.277944, 10.471381], [3.369894, 0.833833, 8.857187], [5.295548, 0.277944, 7.0], [8.665442, 1.111777, 10.471381], [6.739789, 1.667665, 8.857187], [8.665442, 1.111777, 7.0], [-0.481413, 1.94561, 10.471381], [10.109683, 2.501498, 8.857187], [-0.481413, 1.94561, 7.0], [-1.254593, 4.683819, 16.92511], [3.434527, 5.587221, 15.368349], [-1.254593, 4.683819, 13.811588], [1.874595, 4.686593, 16.926317], [0.314662, 5.587221, 15.368349], [1.874595, 4.686593, 13.810381], [9.699966, 1.978025, 16.92511], [1.874595, 2.885339, 15.368349], [9.699966, 1.978025, 13.811588], [0.307597, 1.978025, 16.92511], [-1.254593, 2.879957, 15.368349], [0.307597, 1.978025, 13.811588], [5.003782, 4.683819, 16.92511], [9.692902, 5.587221, 15.368349], [5.003782, 4.683819, 13.811588], [8.13297, 4.686593, 16.926317], [6.573037, 5.587221, 15.368349], [8.13297, 4.686593, 13.810381], [3.441591, 1.978025, 16.92511], [8.13297, 2.885339, 15.368349], [3.441591, 1.978025, 13.811588], [6.565972, 1.978025, 16.92511], [5.003782, 2.879957, 15.368349], [6.565972, 1.978025, 13.811588], [-4.383781, 10.103731, 16.92511], [0.30534, 11.007133, 15.368349], [-4.383781, 10.103731, 13.811588], [-1.254593, 10.106506, 16.926317], [-2.814526, 11.007133, 15.368349], [-1.254593, 10.106506, 13.810381], [6.570779, 7.397938, 16.92511], [-1.254592, 8.305252, 15.368349], [6.570779, 7.397938, 13.811588], [-2.82159, 7.397938, 16.92511], [-4.383781, 8.299869, 15.368349], [-2.82159, 7.397938, 13.811588], [1.874594, 10.103731, 16.92511], [6.563715, 11.007133, 15.368349], [1.874594, 10.103731, 13.811588], [5.003782, 10.106506, 16.926317], [3.443849, 11.007133, 15.368349], [5.003782, 10.106506, 13.810381], [0.312404, 7.397938, 16.92511], [5.003783, 8.305252, 15.368349], [0.312404, 7.397938, 13.811588], [3.436785, 7.397938, 16.92511], [1.874594, 8.299869, 15.368349], [3.436785, 7.397938, 13.811588]]}, "relaxed": {"symbols": ["Se", "W", "Te", "Se", "W", "Te", "Se", "W", "Te", "Se", "W", "Te", "Se", "W", "Te", "Se", "W", "Te", "Se", "W", "Te", "Se", "W", "Te", "Se", "W", "Te", "Se", "W", "Te", "Se", "W", "Te", "Se", "W", "Te", "Se", "W", "Te", "S", "Mo", "S", "S", "Mo", "S", "S", "Mo", "S", "S", "W", "S", "S", "Mo", "S", "S", "Mo", "S", "S", "Mo", "S", "S", "W", "S", "S", "Mo", "S", "S", "Mo", "S", "S", "Mo", "S", "S", "W", "S", "S", "Mo", "S", "S", "Mo", "S", "S", "Mo", "S", "S", "W", "S"], "cell": [[12.51675, 0.0, 0.0], [-6.258375, 10.839825, 0.0], [0.0, 0.0, 24.052447]], "positions": [[-1.921519, 7.784749, 10.434608], [-3.850058, 8.336591, 8.837097], [-1.925337, 7.782161, 7.000824], [1.445452, 8.615544, 10.438281], [-0.481085, 9.173058, 8.838254], [1.444016, 8.616165, 7.00126], [4.812988, 9.445309, 10.431395], [2.886579, 10.006167, 8.838062], [4.813901, 9.449829, 7.000427], [0.479876, 5.281729, 10.43854], [-1.443616, 5.83582, 8.83862], [0.481623, 5.281128, 7.001362], [3.851935, 6.111236, 10.43712], [1.926045, 6.670962, 8.839232], [3.851134, 6.114498, 7.000885], [7.224959, 6.944689, 10.433278], [5.295178, 7.50192, 8.837748], [7.221071, 6.948594, 7.000405], [2.886588, 2.782751, 10.435146], [0.962785, 3.336618, 8.838334], [2.88843, 2.779181, 7.000676], [6.259515, 3.61312, 10.437862], [4.33279, 4.168494, 8.837939], [6.258409, 3.613255, 7.0009], [9.627836, 4.446217, 10.437621], [7.703164, 5.002384, 8.837197], [9.628358, 4.447303, 7.000679], [-4.332182, 10.285665, 10.427402], [-0.001157, -0.000159, 8.836267], [-4.332572, 10.28371, 7.0], [5.297552, 0.282777, 10.435154], [3.371522, 0.835431, 8.837202], [5.295796, 0.277897, 7.000462], [8.663402, 1.111495, 10.437681], [6.74096, 1.668389, 8.837355], [8.665669, 1.111794, 7.000647], [-0.487097, 1.945473, 10.43246], [10.107813, 2.502205, 8.837532], [-0.481348, 1.945719, 7.000446], [-1.254573, 4.685936, 17.048749], [3.435051, 5.588391, 15.475854], [-1.25324, 4.684378, 13.900615], [1.874787, 4.686887, 17.050185], [0.314695, 5.587429, 15.475619], [1.877031, 4.686444, 13.899822], [9.698481, 1.97793, 17.049813], [1.876652, 2.884891, 15.478402], [9.70238, 1.980013, 13.901666], [0.309157, 1.977925, 17.051463], [-1.253533, 2.880618, 15.477044], [0.313536, 1.978103, 13.908457], [5.00356, 4.685794, 17.048697], [-2.824084, 5.586499, 15.476341], [5.002471, 4.684803, 13.900486], [8.132579, 4.686143, 17.049927], [6.571434, 5.587743, 15.476571], [8.130509, 4.687749, 13.899621], [3.441119, 1.977515, 17.050921], [8.132894, 2.88482, 15.475021], [3.443457, 1.973533, 13.906055], [6.567542, 1.977058, 17.049046], [5.004666, 2.879765, 15.476089], [6.566851, 1.975925, 13.899768], [-4.38375, 10.105737, 17.052447], [6.564046, 0.167213, 15.475735], [-4.384056, 10.102469, 13.914681], [-1.254049, 10.105881, 17.051202], [3.444362, 0.166476, 15.480292], [-1.256296, 10.101855, 13.904176], [6.568633, 7.396858, 17.051616], [-1.255316, 8.302769, 15.477613], [6.565775, 7.400924, 13.908478], [-2.820231, 7.396146, 17.050879], [-4.384996, 8.298804, 15.480721], [-2.825471, 7.395595, 13.906212], [1.874146, 10.105928, 17.048844], [0.306315, 0.168729, 15.481636], [1.874962, 10.105166, 13.900999], [5.003052, 10.106883, 17.05236], [9.701352, 0.169452, 15.477446], [5.005259, 10.111548, 13.908983], [0.311163, 7.396906, 17.049412], [5.002274, 8.306118, 15.479358], [0.311035, 7.396379, 13.899955], [3.437426, 7.397106, 17.049819], [1.873702, 8.300485, 15.476126], [3.436154, 7.401052, 13.901969]]}}, "notes_on_the_results": {"warnings": ["One barrier is too near zero for this method to settle the type of alignment."]}, "run_times": ["r²SCAN+rVV10 relaxation of a free sheet in VASP, on 9×9 k-points (3 atoms): 325 s on 16 vCPUs (Intel Xeon).", "r²SCAN and HSE06 bands of a free sheet in VASP, on 18×18 k-points (3 atoms): 241 s on 16 vCPUs (Intel Xeon).", "r²SCAN bands of a free sheet with spin–orbit coupling in VASP, on 36×36 k-points (3 atoms): 333 s on 16 vCPUs (AMD EPYC).", "r²SCAN+rVV10 relaxation of a free sheet in VASP, on 5×5 k-points (12 atoms): 1,232 s on 16 vCPUs (AMD EPYC).", "r²SCAN and HSE06 bands of a free sheet in VASP, on 6×6 k-points (12 atoms): 206 s on 60 vCPUs (Intel Xeon).", "r²SCAN bands of a free sheet with spin–orbit coupling in VASP, on 6×6 k-points (12 atoms): 203 s on 60 vCPUs (Intel Xeon).", "r²SCAN+rVV10 search for the stack's spacing in VASP, on 2×2 k-points (87 atoms): 2,349 s on 60 vCPUs (AMD EPYC).", "r²SCAN+rVV10 relaxation of the stack in VASP, on 2×2 k-points (87 atoms): 2,481 s on 60 vCPUs (AMD EPYC).", "r²SCAN+rVV10 energy and dipole of the stack in VASP, on 2×2 k-points (87 atoms): 1,195 s on 60 vCPUs (AMD EPYC).", "r²SCAN+rVV10 energy and dipole of the stack's lower sheet in VASP, on 2×2 k-points (39 atoms): 666 s on 60 vCPUs (AMD EPYC).", "r²SCAN+rVV10 energy and dipole of the stack's upper sheet in VASP, on 2×2 k-points (48 atoms): 666 s on 60 vCPUs (AMD EPYC)."]}